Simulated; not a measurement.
{"formula": "Zn2NiSeO6", "space_group": "C2/c", "property": "band gap", "method": {"name": "HSE06, without phonons or spin–orbit coupling", "program": "dft", "known_error": "In our tests on 44 magnetic insulators of 3d metals, HSE06 missed the measured gap, mostly an edge of absorption, by 0.7 eV on average, and was usually too wide."}, "notes": ["The least direct gap is taken within one spin.", "Excitations within a partly filled d shell can absorb light far below this gap.", "Coordinates of k are in the reciprocal axes of the conventional cell.", "The remaining notes are on the crystal's structure and ground state.", "r²SCAN+U can choose the wrong magnetic order, or give one to a crystal that really has none."], "caution": "The crystal's structure or ground state is in some doubt; see the notes after the results.", "values": {"band_gap_eV": 2.56, "gap_type": "indirect", "valence_top_at": "zone-boundary point k = (1, 0, 0)", "conduction_bottom_at": "Γ", "least_direct_gap_eV": 2.74, "least_direct_gap_at": "Γ", "sizes_of_the_largest_moments_within_atomic_spheres_μB": {"Ni": 1.7}}, "structure": {"cell": {"a": 9.399, "b": 8.744, "c": 5.152, "beta": 96.38}, "sites": [["Zn", "8f", 0.1832, 0.0987, 0.2902], ["Ni", "4e", 0, 0.4155, 0.25], ["Se", "4e", 0, 0.76, 0.25], ["O", "8f", 0.1024, 0.2556, 0.061], ["O", "8f", 0.1089, 0.3994, 0.6245], ["O", "8f", 0.1202, 0.1017, 0.6419]], "relaxed_in": "r²SCAN+U (U = 2.4 eV on Ni)", "starting_structure": "a calculated one from the Alexandria database"}, "ground_state": {"method": "r²SCAN+U", "program": "dft", "energy_above_hull_meV_per_atom": 35, "band_gap_eV": 1.37, "magnetic_order": "ferromagnetic", "kind_of_order_is_decided_in_this_method": false}, "notes_on_the_results": {"notes": ["Both edges belong to the majority spin.", "The remaining notes are on the crystal's structure and ground state.", "The magnetic order is undecided, since the lowest states are too close to rank with confidence.", "The gap depends on the order: in r²SCAN+U and on the same k-points, another state, with opposed spins and no net moment, has a gap that is 0.14 eV wider."]}, "run_times": {"this_property": ["HSE06 single point (20 atoms, 32 k-points, spin-polarised): 41 s on 16 vCPUs (AMD EPYC)."]}}